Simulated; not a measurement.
{"material": "amorphous Si₆₆Al₂₆La₈ oxynitride with 56% N", "family": "silicate glasses and oxynitrides", "design": {"base": "Si", "second": "La", "second_percent": 8, "third": "Al", "third_percent": 26, "fourth": null, "fourth_percent": 0, "nitrogen": 56}, "nominal_atomic_percent": {"Al": 10.7, "La": 3.29, "N": 32.95, "O": 25.89, "Si": 27.16}, "method": "One cell of this glass, which learned potentials quenched from the melt and DFT then relaxed. One cell's values scatter about the glass's. Springs kept the hot anions from pairing. So fast a quench leaves more disorder than a real glass has, and the composition may really crystallise or unmix. VASP then calculated the cells in r²SCAN+rVV10 at one k-point, without spin. A cell counts as relaxed if no force is over 0.15 eV/Å. A learned potential proposes how the ions follow a strain or a field, and directions in which it slides are pinned. That can leave one cell's modulus a fifth too high. The moduli are Voigt's averages, an upper bound. Neighbours are counted within 1.32 times the cation's usual distance to its three nearest anions, and their means are over the cations. The mean bond length averages each kind of bond's median. The formation energy is from the elements' crystals and molecules, whose runs had their own cutoff and k-meshes, with no correction. The electrons' responses are plain r²SCAN's. The spectrum is of independent electrons on a finer mesh, with the empty bands raised by HSE06's shift. Tauc's line is fitted where α is 30,000 to 200,000 per cm, and no gap is given where it ends well below the cells' lowest transitions. The index is at 633 nm, from ε∞ in a finite field, with that spectrum's dispersion.", "check_against_measurements": {"summary": "Against measurements on dense films and bulk glasses of oxides and oxynitrides, this method's mean error, and its root-mean-square error in a change, were: density 1% low and 5% (45 cases); Young's modulus 18% low and 21% (29 cases); index 1% high and 3% (34 cases); dielectric constant κ 3% low and 37% (76 cases); Tauc gap 13% low and 23% (31 cases, and 1 with no value). Over amorphous materials of all sorts, they were 1% high and 2% for 50 bond lengths, and 1% high and 13% for 53 coordination numbers. No formation energy or thermal conductivity was compared.", "properties": {"density": {"bar": "met", "least_change_taken_as_resolved": "12%"}, "Young's modulus": {"bar": "missed, with an error in a change of 21% (23% among films), against a bar of 11% and 64% for predicting no change", "least_change_taken_as_resolved": "26%"}, "refractive index": {"bar": "missed, with an error in a change of 4.1% among films, against a bar of 3.5% and 19% for predicting no change", "least_change_taken_as_resolved": "7%"}, "dielectric constant κ": {"bar": "missed, with an error in a change of 37% (45% among films), against a bar of 15% and 90% for predicting no change", "least_change_taken_as_resolved": "45%"}, "Tauc gap": {"bar": "missed, with an error in a change of 23%, against a bar of 9% and 39% for predicting no change", "least_change_taken_as_resolved": "26%"}, "mean bond length": {"bar": "missed, with an error in a change of 2.7% among films, against a bar of 2% and 22% for predicting no change", "least_change_taken_as_resolved": "4%"}, "mean coordination number": {"bar": "missed, with an error in a change of 13% (15% among films), against a bar of 10% and 69% for predicting no change", "least_change_taken_as_resolved": "17%"}}}, "atoms_in_the_cell": {"Al": 11, "La": 3, "N": 34, "O": 26, "Si": 28}, "density_g_per_cm3": 3.376, "youngs_modulus_gpa": 161.492, "mean_coordination": 4.31, "mean_bond_length_angstrom": 1.856, "formation_energy_ev_per_atom": -1.988, "static_dielectric_constant": 10.569, "refractive_index": 1.9, "tauc_gap_ev": 5.023, "bulk_modulus_gpa": 118.681, "shear_modulus_gpa": 63.419, "electronic_dielectric_constant": 3.533, "hse06_gap_between_levels_at_gamma_ev": 4.595, "failures": [], "structure_from_the_learned_potential": {"cubic_cell_side_angstrom": 10.568, "positions_angstrom": {"Al": [[5.156, 2.928, 3.307], [1.903, 3.217, 4.382], [4.059, 8.462, 2.104], [4.365, 4.831, 8.201], [1.396, 2.632, 7.39], [0.813, 0.921, 9.431], [4.492, 3.597, 0.46], [8.999, 8.653, 3.261], [4.876, 10.03, 6.541], [5.145, 0.293, 1.183], [0.601, 6.001, 5.198]], "La": [[7.962, 8.999, 9.346], [2.186, 5.866, 2.176], [7.216, 5.257, 5.797]], "N": [[8.712, 3.603, 6.781], [3.174, 9.35, 6.433], [7.199, 0.783, 3.189], [4.253, 5.099, 10.006], [0.875, 2.957, 2.771], [4.892, 2.068, 9.912], [2.342, 1.134, 8.093], [1.811, 9.337, 9.163], [4.941, 10.37, 4.675], [9.282, 4.058, 9.608], [7.598, 1.752, 8.566], [7.147, 5.853, 3.278], [9.037, 2.611, 4.176], [2.668, 8.565, 3.365], [4.531, 1.427, 2.423], [8.744, 9.56, 1.662], [5.235, 1.307, 6.993], [9.62, 5.143, 4.6], [6.838, 0.428, 0.404], [9.101, 4.321, 1.94], [7.91, 0.752, 5.868], [3.096, 5.863, 7.27], [0.773, 2.974, 5.757], [2.214, 5.144, 4.53], [1.203, 7.723, 5.536], [0.897, 6.334, 9.265], [3.879, 3.207, 7.498], [4.735, 6.775, 1.564], [6.278, 2.874, 4.864], [10.472, 9.544, 4.066], [7.443, 8.906, 4.377], [7.192, 5.567, 0.397], [6.708, 9.647, 7.239], [3.671, 2.492, 4.633]], "O": [[1.49, 1.833, 0.168], [10.42, 2.003, 8.301], [2.22, 0.497, 3.776], [2.006, 7.628, 0.819], [0.949, 10.003, 1.644], [6.187, 5.243, 8.143], [1.332, 4.083, 8.535], [9.179, 8.711, 6.355], [10.245, 8.258, 10.527], [9.193, 1.682, 1.628], [5.592, 9.375, 2.312], [7.199, 3.015, 0.334], [5.993, 7.388, 9.759], [3.994, 7.123, 5.091], [3.87, 9.665, 0.652], [0.923, 4.409, 0.571], [3.656, 7.686, 9.519], [4.798, 4.697, 5.608], [0.306, 5.617, 6.844], [8.212, 6.865, 8.65], [0.619, 10.12, 6.776], [4.39, 10.237, 8.727], [5.425, 4.169, 2.009], [9.603, 7.037, 2.803], [3.053, 3.591, 1.482], [9.971, 0.086, 10.082]], "Si": [[3.817, 0.893, 3.884], [4.766, 2.866, 5.97], [0.101, 9.012, 5.676], [3.458, 5.656, 5.608], [9.727, 2.854, 2.66], [9.775, 3.545, 5.452], [0.303, 4.749, 9.689], [10.18, 9.68, 0.802], [6.904, 0.883, 7.232], [8.838, 5.614, 3.105], [1.381, 9.77, 3.209], [3.488, 9.284, 9.662], [6.967, 6.12, 9.317], [8.982, 2.87, 8.257], [2.795, 8.262, 5.121], [1.574, 2.99, 1.238], [7.611, 1.791, 4.537], [1.546, 5.684, 7.819], [7.842, 9.558, 5.891], [2.067, 10.056, 7.498], [4.094, 1.668, 8.346], [1.173, 7.828, 10.01], [4.595, 6.683, 10.395], [8.272, 4.232, 0.46], [6.263, 9.956, 3.703], [8.011, 0.538, 1.716], [6.621, 1.814, 10.0], [6.182, 5.712, 1.913]]}}, "structure_relaxed_by_dft": {"cubic_cell_side_angstrom": 10.557, "positions_angstrom": {"Al": [[5.159, 2.922, 3.307], [1.904, 3.214, 4.371], [4.024, 8.451, 2.076], [4.37, 4.819, 8.176], [1.411, 2.634, 7.385], [0.809, 0.933, 9.42], [4.492, 3.604, 0.463], [8.983, 8.64, 3.253], [4.871, 10.012, 6.54], [5.138, 0.296, 1.176], [0.595, 5.997, 5.203]], "La": [[7.964, 8.986, 9.343], [2.134, 5.871, 2.198], [7.201, 5.252, 5.783]], "N": [[8.697, 3.596, 6.77], [3.17, 9.337, 6.43], [7.192, 0.769, 3.189], [4.256, 5.088, 9.98], [0.879, 2.952, 2.77], [4.883, 2.067, 9.904], [2.337, 1.131, 8.084], [1.808, 9.327, 9.155], [4.923, 10.353, 4.671], [9.265, 4.049, 9.597], [7.583, 1.747, 8.558], [7.145, 5.853, 3.283], [9.039, 2.592, 4.174], [2.653, 8.566, 3.36], [4.525, 1.431, 2.416], [8.733, 9.544, 1.647], [5.231, 1.308, 6.976], [9.612, 5.135, 4.6], [6.834, 0.426, 0.404], [9.089, 4.312, 1.946], [7.896, 0.739, 5.86], [3.104, 5.863, 7.26], [0.78, 2.969, 5.753], [2.207, 5.14, 4.529], [1.2, 7.72, 5.529], [0.925, 6.324, 9.272], [3.86, 3.194, 7.484], [4.734, 6.771, 1.559], [6.272, 2.868, 4.865], [10.446, 9.541, 4.062], [7.425, 8.878, 4.37], [7.192, 5.572, 0.402], [6.69, 9.62, 7.23], [3.666, 2.49, 4.622]], "O": [[1.502, 1.838, 0.163], [10.406, 2.003, 8.288], [2.208, 0.499, 3.787], [2.046, 7.637, 0.835], [0.948, 10.008, 1.64], [6.19, 5.233, 8.119], [1.338, 4.075, 8.531], [9.165, 8.696, 6.351], [10.258, 8.237, 10.534], [9.188, 1.676, 1.62], [5.567, 9.363, 2.304], [7.181, 3.018, 0.34], [5.983, 7.38, 9.734], [3.989, 7.121, 5.073], [3.867, 9.668, 0.633], [0.912, 4.4, 0.574], [3.651, 7.683, 9.497], [4.792, 4.689, 5.614], [0.31, 5.625, 6.852], [8.21, 6.861, 8.637], [0.615, 10.113, 6.767], [4.388, 10.24, 8.696], [5.427, 4.169, 2.017], [9.605, 7.027, 2.795], [3.055, 3.609, 1.486], [9.959, 0.079, 10.056]], "Si": [[3.809, 0.89, 3.872], [4.757, 2.857, 5.959], [0.093, 9.005, 5.668], [3.455, 5.657, 5.6], [9.72, 2.847, 2.657], [9.767, 3.528, 5.451], [0.296, 4.745, 9.68], [10.172, 9.671, 0.798], [6.894, 0.877, 7.224], [8.833, 5.606, 3.106], [1.367, 9.768, 3.207], [3.489, 9.284, 9.636], [6.966, 6.11, 9.307], [8.965, 2.865, 8.247], [2.79, 8.265, 5.108], [1.584, 2.988, 1.241], [7.603, 1.787, 4.535], [1.559, 5.679, 7.82], [7.823, 9.537, 5.883], [2.06, 10.04, 7.492], [4.09, 1.657, 8.34], [1.202, 7.82, 10.009], [4.581, 6.671, 10.38], [8.261, 4.231, 0.465], [6.242, 9.935, 3.697], [8.001, 0.533, 1.715], [6.611, 1.813, 9.995], [6.177, 5.719, 1.915]]}}, "run_times": ["melt and quench on the learned potential PET-MAD-S 1.6 (with VASP's single points, to correct its pressure), 6 runs (95 to 102 atoms): 6,116 to 9,518 s each on 4 vCPUs (AMD EPYC).", "r²SCAN+rVV10 relaxation in VASP, 6 runs (95 to 102 atoms): 260 to 671 s each on 16 vCPUs (AMD EPYC, Intel Xeon).", "r²SCAN response to a field in VASP, 4 runs (95 to 102 atoms): 746 to 1,733 s each on 16 vCPUs (AMD EPYC, Intel Xeon).", "r²SCAN+rVV10 force constants in VASP, 4 runs (95 to 102 atoms): 456 to 611 s each on 16 vCPUs (AMD EPYC, Intel Xeon).", "r²SCAN+rVV10 elastic constants in VASP, 6 runs (95 to 102 atoms): 658 to 1,317 s each on 16 vCPUs (AMD EPYC).", "HSE06 levels in VASP, 4 runs (95 to 102 atoms): 156 to 240 s each on 16 vCPUs (AMD EPYC).", "r²SCAN optical spectrum in VASP, 4 runs (95 to 102 atoms): 474 to 684 s each on 16 vCPUs (AMD EPYC)."]}